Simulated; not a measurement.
{"material": "amorphous SiO₂/largely crystalline HfO₂ with an oxide layer of 50% Nb and 50% Sc, at 10.9×10¹⁴ cations/cm²", "family": "thinner and thicker dipole layers between amorphous silica and largely crystalline hafnia", "design": {"dopant": "Nb", "codopant": "Sc", "share": 50, "cations": 12}, "added_cations_1e14_per_cm2": {"Nb": 5.44, "Sc": 5.44}, "method": "Learned potentials made this structure. NEP89 quenched the two films, and PET-MAD relaxed them, and then, with every mass set to 25 u, melted the middle of the stack at 5000 K, held it at 3200 K for 4.5 ps, cooled it to 1400 K in 9 ps and then to 100 K, and relaxed it. r²SCAN at 500 eV (PAW, Γ point, dipole correction) then relaxed it for up to 12 steps, towards 0.12 eV/Å. Atoms tagged 0 stayed where the potentials put them, and those tagged 2 moved as one body. The undoped stacks' and crystalline oxides' values were calculated beforehand in the DFT code, with the same PAW files. A threshold shift is the vacuum step of a blank, which is the same stack with a layer of HfO₂, less this stack's. The blank's layer has as many cations as this one. What HSE06 adds to the blank is taken from a blank with eight. No cell was tested for whether bonds still join the silica to the hafnia.", "check_against_measurements": "At this dose the method failed its check. With La, Al and Y, mean shifts from the blank were 0.37 V off, where predicting no shift gives 0.29, though the three came out in the measured order. From the stack with no layer, which wasn't the check's zero, they were 0.20 V off. The measured values were interpolated or scaled from other doses, and the other elements and quantities are unchecked at this one. No measured shift was compared for Nb. Measured with Sc alone, in other stacks: −0.05 V for a whole film of its oxide, with fixed charge taken out (Adachi et al., ECS Transactions 11(4), 157, 2007).", "limits": "There is no silicon channel, gate metal or fixed charge, and the layer was put at the interface by hand. The potentials have no explicit long-range electrostatics. PET-MAD's energies favour large dipoles more than r²SCAN's do, so it probably exaggerates differences between layers. The slab's free faces can set its gap. The melt's height is fixed by an assumed volume for each oxide, which the added thickness mostly repeats.", "note": "This is one small glass. Its step scatters from glass to glass by 0.6 to 1.2 V, depending on the layer, so only the mean of many is a prediction. A state's shares are as the DFT code divides it among the atoms, and another division would give other shares.", "zero_of_the_shifts": "The blank only adds HfO₂ to HfO₂, which should shift nothing, yet its vacuum step lies 0.41 ± 0.05 V from that of the stack with no layer, for an unknown cause. So the zero of these shifts is unsure by about that much, and those from the blank were mostly more negative than the measured ones. This layer's mean shift is negative from the blank and positive from the stack with no layer, so the calculation doesn't show which way it moves a threshold.", "threshold_shift_of_all_cells_V": {"mean": -0.199, "standard_error": 0.065, "cells": 128, "mean_from_the_stack_with_no_layer": 0.211}, "r2SCAN": {"vacuum_step_hafnia_less_silica_eV": -1.661, "slab_gap_eV": 3.232, "highest_filled_state_shares": {"O": 0.95, "Si": 0.0, "Hf": 0.05, "Nb": 0.0, "Sc": 0.0}, "lowest_empty_state_shares": {"O": 0.31, "Si": 0.0, "Hf": 0.03, "Nb": 0.61, "Sc": 0.05}, "threshold_shift_V": -0.41, "largest_force_left_eV_per_angstrom": 0.067, "dopants": {"Nb": {"effective_coordination_number": 4.79, "oxygen_bond_angstrom": 1.915, "share_of_its_oxygens_on_Si": 0.24, "share_of_its_oxygens_on_Hf": 0.24}, "Sc": {"effective_coordination_number": 4.93, "oxygen_bond_angstrom": 2.066, "share_of_its_oxygens_on_Si": 0.33, "share_of_its_oxygens_on_Hf": 0.37}}, "Si_O_Si_bridges": 42, "oxygens_on_one_Si": 12, "O_O_bonds": 0}, "structure_from_the_learned_potentials": {"cell_angstrom": [10.5, 10.5, 31.0], "elements": "O O O Si O O Si Si O O O O O O Si O O Si Si O O O Si O O Si Si Si Si O O O Si Si O O O O O O O O O Si O Si O O O O O O Si Si Si O Si O Si O Si O O Si O Si Si O O O O O O O Hf Hf O O O Hf O O O Hf O Hf Hf O O O O Hf O Hf O O Hf O Hf O Hf O O Hf O Hf O O O O O O Hf O O O O Hf Hf Hf O O O O O Hf O Hf O O O Hf Hf Hf O O Hf O Hf O O O O O Nb Sc O O O Nb Sc O O O O O Nb Sc Nb O Sc O Sc O O O O O O O O O Nb Sc O O O O O Nb", "tags": "010101000100110001111001111100000010100001110011001100111000000011110011212111122111122221111111211112222122122221112211222111121211211221221121111111111111111111111111111111111111", "positions_angstrom": [[1.491, 1.993, 8.94], [2.095, 4.216, 10.287], [9.067, 2.102, 5.434], [6.263, 7.632, 11.199], [9.126, 8.83, 7.591], [3.563, 6.529, 12.431], [10.117, 4.784, 8.315], [3.852, 3.66, 6.603], [1.049, 8.034, 7.658], [5.008, 8.252, 10.398], [8.272, 7.332, 5.591], [5.706, 0.946, 8.161], [7.001, 2.101, 9.922], [0.36, 10.101, 9.237], [5.2, 6.271, 7.217], [8.322, 10.027, 5.396], [3.523, 3.583, 8.163], [0.834, 0.911, 10.047], [2.713, 2.89, 14.744], [0.215, 3.731, 12.185], [7.57, 7.407, 10.243], [2.605, 4.09, 5.69], [10.39, 8.672, 8.594], [1.937, 0.605, 11.246], [8.172, 3.322, 11.934], [9.6, 2.534, 12.082], [7.744, 9.876, 11.46], [0.759, 4.705, 11.024], [1.323, 4.971, 6.065], [8.034, 4.657, 5.787], [4.728, 7.453, 6.211], [4.507, 6.543, 8.665], [7.152, 0.854, 8.912], [3.943, 8.838, 6.507], [2.542, 7.685, 10.194], [4.949, 4.838, 6.513], [10.08, 4.75, 9.906], [9.481, 3.463, 7.611], [6.614, 1.457, 5.715], [8.233, 0.871, 7.693], [0.058, 4.29, 5.325], [7.4, 10.084, 9.881], [4.567, 0.918, 12.468], [3.882, 7.877, 9.314], [1.112, 4.947, 7.693], [1.286, 8.006, 6.046], [10.054, 1.58, 10.838], [3.659, 2.267, 10.524], [4.82, 10.1, 6.08], [6.773, 6.34, 7.478], [2.487, 2.257, 13.228], [10.155, 7.6, 9.766], [9.26, 3.594, 5.994], [5.319, 1.043, 6.57], [2.712, 3.006, 9.413], [5.013, 3.822, 12.108], [3.157, 1.503, 11.904], [9.29, 6.03, 7.676], [9.034, 8.709, 5.967], [0.013, 8.662, 5.317], [8.076, 6.075, 6.594], [2.578, 8.879, 5.657], [1.52, 6.485, 5.568], [8.101, 0.973, 6.07], [6.638, 8.9, 12.153], [2.28, 7.179, 11.7], [9.053, 7.594, 10.935], [9.159, 9.108, 11.572], [3.565, 8.89, 8.086], [4.25, 2.17, 6.174], [1.755, 8.364, 12.689], [7.742, 0.74, 12.297], [6.902, 5.493, 24.976], [6.993, 9.902, 14.74], [4.19, 5.73, 25.076], [3.953, 10.156, 21.145], [3.066, 10.114, 17.64], [4.503, 1.243, 19.701], [7.261, 9.202, 18.391], [4.307, 1.827, 25.116], [8.214, 0.378, 25.118], [3.135, 2.794, 18.187], [2.071, 4.116, 21.681], [0.506, 8.689, 20.569], [1.592, 4.552, 19.196], [6.972, 7.42, 24.29], [1.408, 3.686, 23.507], [5.268, 7.443, 25.509], [10.488, 3.61, 25.095], [5.114, 9.052, 19.881], [2.888, 1.302, 21.688], [1.126, 2.93, 17.912], [5.412, 4.999, 16.843], [9.797, 1.232, 21.108], [8.393, 1.425, 22.672], [9.423, 4.444, 20.298], [9.564, 9.2, 24.911], [0.06, 5.214, 22.977], [8.281, 3.74, 18.668], [9.138, 9.914, 20.383], [6.208, 2.304, 20.519], [8.031, 8.178, 25.683], [8.317, 6.303, 23.145], [9.18, 5.23, 24.67], [5.697, 2.076, 23.683], [2.83, 2.768, 20.346], [2.721, 2.236, 24.034], [4.9, 5.517, 23.261], [4.622, 3.784, 20.462], [2.336, 5.142, 24.513], [2.985, 0.119, 25.275], [8.489, 9.134, 23.201], [6.392, 3.998, 23.528], [9.77, 6.964, 20.507], [3.309, 9.56, 22.953], [8.197, 2.042, 19.894], [10.263, 6.89, 25.156], [4.18, 9.057, 24.745], [4.2, 1.13, 17.582], [7.159, 9.273, 20.371], [4.637, 3.777, 25.59], [5.498, 0.138, 25.236], [8.025, 3.417, 24.574], [7.008, 7.495, 21.037], [0.652, 10.312, 21.745], [5.231, 4.902, 18.84], [5.265, 6.465, 14.757], [9.392, 1.922, 24.453], [2.537, 9.111, 20.191], [0.212, 0.472, 25.063], [0.48, 8.731, 18.51], [0.698, 5.367, 20.742], [6.834, 0.237, 23.61], [8.123, 5.916, 21.125], [9.626, 1.969, 13.629], [2.883, 7.47, 24.971], [1.694, 0.34, 23.542], [3.9, 6.391, 18.498], [1.3, 6.947, 23.764], [5.805, 8.891, 23.342], [0.309, 2.033, 22.878], [7.018, 3.969, 21.662], [0.842, 8.916, 23.879], [0.82, 2.109, 19.869], [4.719, 5.217, 13.231], [5.047, 0.519, 14.489], [6.473, 4.552, 14.003], [0.31, 1.111, 17.497], [8.58, 1.863, 15.92], [2.237, 8.634, 14.493], [6.291, 2.259, 11.703], [8.916, 9.633, 16.486], [9.178, 6.499, 12.064], [3.706, 1.817, 15.547], [8.773, 5.128, 14.588], [1.459, 7.107, 21.685], [6.784, 9.025, 16.625], [3.737, 8.442, 18.632], [7.998, 1.008, 14.422], [7.785, 4.223, 16.73], [4.1, 6.461, 16.326], [6.48, 1.957, 14.118], [9.589, 3.553, 15.517], [5.087, 8.185, 16.946], [6.18, 6.263, 12.067], [7.133, 5.388, 19.283], [2.355, 7.154, 15.553], [3.474, 4.336, 14.514], [7.448, 7.264, 16.099], [6.262, 3.012, 18.63], [5.719, 0.296, 16.614], [9.978, 3.905, 17.531], [0.107, 9.86, 17.065], [7.964, 5.166, 12.681], [3.841, 9.427, 14.485], [1.132, 6.084, 11.706], [6.215, 0.366, 21.456], [1.365, 3.135, 15.688], [0.984, 9.72, 15.348], [6.992, 5.484, 15.599]]}, "structure_after_r2SCAN": {"cell_angstrom": [10.5, 10.5, 31.0], "elements": "O O O Si O O Si Si O O O O O O Si O O Si Si O O O Si O O Si Si Si Si O O O Si Si O O O O O O O O O Si O Si O O O O O O Si Si Si O Si O Si O Si O O Si O Si Si O O O O O O O Hf Hf O O O Hf O O O Hf O Hf Hf O O O O Hf O Hf O O Hf O Hf O Hf O O Hf O Hf O O O O O O Hf O O O O Hf Hf Hf O O O O O Hf O Hf O O O Hf Hf Hf O O Hf O Hf O O O O O Nb Sc O O O Nb Sc O O O O O Nb Sc Nb O Sc O Sc O O O O O O O O O Nb Sc O O O O O Nb", "tags": "010101000100110001111001111100000010100001110011001100111000000011110011212111122111122221111111211112222122122221112211222111121211211221221121111111111111111111111111111111111111", "positions_angstrom": [[1.491, 1.993, 8.94], [2.09, 4.206, 10.29], [9.067, 2.102, 5.434], [6.29, 7.689, 11.136], [9.126, 8.83, 7.591], [3.574, 6.624, 12.406], [10.117, 4.784, 8.315], [3.852, 3.66, 6.603], [1.049, 8.034, 7.658], [5.026, 8.306, 10.351], [8.272, 7.332, 5.591], [5.706, 0.946, 8.161], [7.006, 2.098, 9.925], [0.365, 10.102, 9.236], [5.2, 6.271, 7.217], [8.322, 10.027, 5.396], [3.523, 3.583, 8.163], [0.857, 0.903, 10.047], [2.773, 2.98, 14.649], [0.215, 3.729, 12.197], [7.609, 7.456, 10.201], [2.605, 4.09, 5.69], [10.39, 8.672, 8.594], [1.988, 0.599, 11.22], [8.199, 3.311, 11.929], [9.615, 2.512, 12.101], [7.788, 9.914, 11.481], [0.758, 4.699, 11.03], [1.323, 4.971, 6.065], [8.034, 4.657, 5.787], [4.728, 7.453, 6.211], [4.507, 6.543, 8.665], [7.152, 0.854, 8.912], [3.943, 8.838, 6.507], [2.541, 7.679, 10.168], [4.949, 4.838, 6.513], [10.082, 4.752, 9.909], [9.481, 3.463, 7.611], [6.614, 1.457, 5.715], [8.233, 0.871, 7.693], [0.058, 4.29, 5.325], [7.448, 10.112, 9.897], [4.624, 0.951, 12.401], [3.884, 7.881, 9.305], [1.112, 4.947, 7.693], [1.286, 8.006, 6.046], [10.094, 1.564, 10.866], [3.685, 2.28, 10.475], [4.82, 10.1, 6.08], [6.773, 6.34, 7.478], [2.547, 2.306, 13.157], [10.189, 7.605, 9.77], [9.26, 3.594, 5.994], [5.319, 1.043, 6.57], [2.706, 3.011, 9.401], [5.055, 3.864, 12.044], [3.204, 1.524, 11.849], [9.29, 6.03, 7.676], [9.034, 8.709, 5.967], [0.013, 8.662, 5.317], [8.076, 6.075, 6.594], [2.578, 8.879, 5.657], [1.52, 6.485, 5.568], [8.101, 0.973, 6.07], [6.663, 8.926, 12.118], [2.26, 7.202, 11.678], [9.077, 7.628, 10.923], [9.192, 9.127, 11.581], [3.565, 8.89, 8.086], [4.25, 2.17, 6.174], [1.688, 8.405, 12.615], [7.818, 0.762, 12.339], [6.989, 5.729, 24.812], [6.838, 9.923, 14.59], [4.277, 5.966, 24.912], [4.027, 10.355, 20.976], [3.237, 10.387, 17.536], [4.579, 1.473, 19.61], [7.47, 9.271, 18.185], [4.393, 2.063, 24.952], [8.301, 0.614, 24.954], [3.247, 3.053, 18.074], [2.144, 4.33, 21.511], [0.567, 8.926, 20.388], [1.652, 4.795, 19.019], [7.058, 7.656, 24.126], [1.495, 3.922, 23.343], [5.355, 7.679, 25.345], [10.575, 3.846, 24.931], [5.209, 9.307, 19.662], [2.95, 1.489, 21.546], [1.225, 3.144, 17.787], [5.459, 5.134, 16.723], [9.883, 1.455, 20.96], [8.477, 1.662, 22.513], [9.511, 4.678, 20.151], [9.651, 9.436, 24.747], [0.145, 5.448, 22.814], [8.362, 3.938, 18.551], [9.22, 10.156, 20.203], [6.306, 2.51, 20.417], [8.117, 8.414, 25.519], [8.404, 6.539, 22.981], [9.267, 5.466, 24.506], [5.784, 2.312, 23.519], [2.936, 2.965, 20.22], [2.807, 2.472, 23.87], [4.987, 5.753, 23.097], [4.719, 3.986, 20.38], [2.423, 5.378, 24.349], [3.072, 0.355, 25.111], [8.576, 9.37, 23.037], [6.479, 4.234, 23.364], [9.849, 7.198, 20.338], [3.39, 9.779, 22.79], [8.279, 2.242, 19.762], [10.35, 7.126, 24.992], [4.266, 9.293, 24.581], [4.368, 1.39, 17.472], [7.246, 9.484, 20.143], [4.724, 4.013, 25.426], [5.585, 0.374, 25.072], [8.112, 3.653, 24.41], [7.094, 7.737, 20.871], [0.726, 10.527, 21.581], [5.285, 5.076, 18.719], [5.314, 6.563, 14.634], [9.478, 2.158, 24.288], [2.603, 9.319, 20.012], [0.299, 0.708, 24.899], [0.427, 8.994, 18.303], [0.787, 5.599, 20.58], [6.921, 0.473, 23.446], [8.206, 6.156, 20.959], [9.644, 1.973, 13.661], [2.97, 7.706, 24.807], [1.78, 0.576, 23.378], [3.986, 6.586, 18.352], [1.387, 7.183, 23.6], [5.892, 9.127, 23.178], [0.397, 2.27, 22.712], [7.126, 4.188, 21.516], [0.929, 9.152, 23.715], [0.92, 2.325, 19.718], [4.75, 5.283, 13.137], [5.076, 0.569, 14.404], [6.492, 4.605, 13.923], [0.326, 1.309, 17.365], [8.531, 2.124, 15.911], [2.197, 8.718, 14.405], [6.338, 2.266, 11.721], [8.821, 10.053, 16.052], [9.202, 6.526, 12.039], [3.791, 1.957, 15.464], [8.784, 5.232, 14.449], [1.54, 7.342, 21.518], [6.801, 9.129, 16.449], [3.809, 8.661, 18.453], [8.056, 1.03, 14.525], [7.861, 4.469, 16.653], [4.131, 6.577, 16.207], [6.534, 1.971, 14.114], [9.635, 3.705, 15.41], [5.101, 8.347, 16.756], [6.191, 6.296, 11.96], [7.18, 5.581, 19.159], [2.363, 7.258, 15.478], [3.5, 4.437, 14.412], [7.532, 7.41, 15.918], [6.329, 3.19, 18.514], [5.869, 0.464, 16.581], [10.057, 4.073, 17.407], [-0.003, 10.116, 16.892], [7.958, 5.186, 12.562], [3.786, 9.514, 14.375], [1.154, 6.065, 11.725], [6.314, 0.565, 21.295], [1.428, 3.236, 15.579], [1.01, 9.854, 15.319], [7.031, 5.623, 15.466]]}, "run_times": ["melt and quench of 2 cells with the learned potential PET-MAD, 64 runs (180 atoms): 2,268 to 5,567 s each on 4 vCPUs (AMD EPYC, Intel Xeon).", "r²SCAN relaxation, 128 runs (180 atoms): 93 to 1,139 s each on 16 vCPUs (AMD EPYC, Intel Xeon).", "HSE06 single point, 4 runs (180 atoms): 490 to 1,133 s each on 16 vCPUs (AMD EPYC, Intel Xeon)."]}